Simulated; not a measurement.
{"formula": "Mg3Au5", "space_group": "Cmmm", "property": "plasma frequency and Fermi velocity", "method": {"name": "r²SCAN", "program": "The DFT code and BoltzTraP2 26.3.1", "known_error": "In our tests on 28 metals, its plasma frequencies missed the measured ones by 13% in the median and were mostly too high, most of all in the magnets Fe and FeSn, at 1.7 and 2.6 times the measured."}, "notes": ["BoltzTraP2 interpolated the bands from 1700 irreducible k-points. The sums over the Fermi surface are at 300 K, without spin–orbit coupling. The plasma frequency is Drude's, unscreened. All electrons are taken to have one mean free path λ, which isn't calculated. Correlations that make electrons heavier are left out."], "structure": {"cell": {"a": 7.491, "b": 8.447, "c": 4.401}, "sites": [["Mg", "2a", 0, 0, 0], ["Mg", "4j", 0, 0.283, 0.5], ["Au", "2b", 0.5, 0, 0], ["Au", "4e", 0.25, 0.25, 0], ["Au", "4h", 0.2092, 0, 0.5]], "relaxed_in": "r²SCAN", "starting_structure": "a calculated one, made by putting other elements into a structure from the Materials Project or the Crystallography Open Database and relaxing it with the learned potential PET-OMat"}, "values": {"plasma_frequency_eV": 6.95, "rms_fermi_velocity_1e5_m_per_s": 11.2, "resistivity_times_mean_free_path_1e-16_ohm_m2": 11.8, "lowest_plasma_frequency_eV": 6.55, "highest_plasma_frequency_eV": 7.25, "resistivity_times_mean_free_path_along_best_axis_1e-16_ohm_m2": 11.3, "resistivity_times_mean_free_path_along_worst_axis_1e-16_ohm_m2": 12.6}, "ground_state": {"method": "r²SCAN", "program": "dft", "energy_above_hull_meV_per_atom": 13, "magnetic_order": "none"}, "notes_on_the_results": {"notes": ["The plasma frequency is 7.25 eV along c, 7.04 along b and 6.55 along a, with a root mean square of 6.95. On their own k-mesh, these sums have 0.26 states per eV and atom at the Fermi level.", "The resistivity times λ is 11.3 × 10⁻¹⁶ Ω m² along b, 11.5 along c and 12.6 along a, with a harmonic mean of 11.8.", "The remaining notes are on the crystal's structure and ground state.", "Another structure of this formula, one built by analogy with a form of Mg₃Ag₅, in space group P4/mmm, lies 11 meV per atom below the crystal."]}, "run_times": {"this_property": ["r²SCAN single point with band energies (8 atoms, 336 k-points, bands at 97 k-points): 23 s on 4 vCPUs (AMD EPYC).", "r²SCAN single point with band energies, 7 runs (8 atoms, 336 k-points): from 10 s (bands at 250 k-points) to 16 s (bands at 320 k-points) on 16 vCPUs (AMD EPYC), summing to 94 s.", "BoltzTraP2, band interpolation and Boltzmann transport, 4 runs (8 atoms, 5 bands): from 10 s (625 irreducible k-points) to 27 s (1,700 irreducible k-points) on 4 vCPUs (AMD EPYC), summing to 61 s.", "Together these used 31 vCPU-minutes."]}}